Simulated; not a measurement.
{"what": "Modifying a surface, as before an etch: added HCl, on α-quartz SiO₂(0001) with 9.7 geminal silanols per nm²", "coverage": "4 HCl molecules in the cell, which is 2.8 per nm², or 4/7 for each (1×1) cell of the unreconstructed face", "series": "The coverage changes, through 1, 2, 4, 6 and 8 in the cell.", "method": "Plane-wave PAW DFT in our DFT code, with a smooth cutoff centred on 570 eV, a Γ-centred 2×2 mesh, a dipole correction, and Gaussian smearing of 0.02 eV, extrapolated to zero. Slabs and gases were relaxed in r²SCAN+rVV10. RPBE, rev-vdW-DF2 and HSE06 are single points on the r²SCAN+rVV10 structures and lattice, and of those only rev-vdW-DF2 has dispersion. The cell keeps the untreated lattice, so a modified layer can be strained. Energies have no zero-point, thermal or spin–orbit terms, and none is a barrier. Each slab's energy had a search for lower electronic states, spin-polarised ones included (a lighter one in HSE06). Each gas is the lowest of a few shapes, in each functional's own lowest spin, which needn't be the measured ground state.", "starting_surface": "H₂₈O₈₄Si₃₅, over 143.6 Å². The slab was cut from the bulk crystal, with five planes of Si. Its lowest layers are held at the bulk's places, and their cut bonds are capped with OH. Its top was annealed with the learned potential PET-MAD-S 1.6, and r²SCAN+rVV10 then chose among several forms.", "search": "Basin hopping with short anneals, on the learned potentials PET-MAD-XS and PET-MAD-S (1.6), which have no spin, tried 5,634 structures, with the added atoms on the surface, in its bonds and beneath it. The lowest structures with other added elements were also tried here, first on a learned potential. The surface's own atoms could move, but none was added or lost. A structure didn't count if a molecule had come off (but for a hydride that hydrogen bonds hold), if two like added atoms had bonded, if one lay among the held atoms, or if it stood over 6 Å above the starting top. DFT calculated 16 of them and relaxed 15, with PET-MAD-S choosing the optimiser's steps. The lowest in this cell needn't be the real surface's form, nor one that it can reach.", "known_errors": "This surface's values haven't been checked against measurements. On elemental metals, r²SCAN+rVV10 overbound 14 measured adatoms by a mean 12% of their bonds (0.41 eV), and RPBE erred by 5%. Against nine measured enthalpies of reactions among main-group gases, the bare electronic energies were off by a mean 2% (0.16 eV) in r²SCAN+rVV10, 8% in RPBE, 5% in rev-vdW-DF2 and 2% in HSE06. Against four of tungsten's fluorides, which also lack spin–orbit coupling, r²SCAN+rVV10 overbound by a mean 7% (0.9 eV). Removal energies haven't been checked against measurements, and aren't etch rates. They can jump by several eV between coverages, with how well the hole heals. Of about 1,600 whose remaining atoms another calculation also reached, a fifth were over 10% lower with the rest in its lowest known form. RPBE's removal energies can be far below the others'. In one test each on Si, TiN and HfO₂, relaxing the slabs in RPBE at its own volume raised them by 1, 5 and 19% (up to 0.65 eV), which closed under a fifth of that difference. A second search, twice as hard and from another seed, ended over 0.05 eV a cell above or below the first in 3 of 78 plain overlayers, and in 33 of 76 rebuilt layers. Those 33 differed by a median 3% of the mean reaction energy (0.04 eV), and four by over 10%. On the same structures and one k-point, VASP differed from our DFT code by a mean 0.7% in both 173 reaction energies (0.01 eV) and 100 removal energies (0.03 eV).", "lowest_structure_in_r²SCAN+rVV10": "The added atoms lie on the surface, and break none of its back bonds. Still whole: 4 of the 4 HCl.", "reaction_energies_eV (negative is downhill)": [{"reaction": "HCl(g) → HCl(surface, split or whole)", "mean_from_the_starting_surface": {"r²SCAN+rVV10": -0.31, "RPBE": -0.01, "rev-vdW-DF2": -0.3, "HSE06": -0.16}, "methods_on_its_sign": "too near zero to tell", "mean_from_2_to_4_in_the_cell": {"r²SCAN+rVV10": -0.31, "RPBE": -0.01, "rev-vdW-DF2": -0.3, "HSE06": -0.16}}], "taking_off_an_atom": {"about": "The energy to take one atom of the surface into the gas, alone or with ligands from within 5 Å. PET-MAD-S ranked up to 12 unlike atoms that have enough within that reach, mostly with only their own and the nearest others, and DFT relaxed what the easiest of those left behind. That had no further search, so each value is an upper bound on its reaction's energy in this cell. A lone atom was taken from a modified site. Bonds and moves are net changes, since a like atom can drop into the hole. Only these products were tried.", "from_this_surface": [{"leaves_as": "H₂O(g)", "its_unpaired_electrons_in_r²SCAN+rVV10": 0, "energy_eV": {"r²SCAN+rVV10": 0.88, "RPBE": 0.63, "rev-vdW-DF2": 0.87, "HSE06": 0.75}, "methods_on_the_sign": "they agree", "bonds_cut": {"Si–O": 1, "Cl–H": 1}, "net_bonds_gained_by_the_rest": {"Si–Cl": 1}, "its_ligands": "It had 1 of its 2 ligands, and took 1 from other atoms.", "atoms_tried": 12, "largest_move_of_the_rest_Å": 2.65}]}, "the_modified_layer": {"about": "All in r²SCAN+rVV10, as means over each group. For the surface's own atoms, two numbers are the values before and after the modification. Bonds are judged by distance. A back bond joins two of the starting surface's atoms, other than H and terminal groups, and counts as broken once it's 25% longer or another atom has gone into it. ICOHP (more negative for a stronger covalent bond, and not a bond energy) and the bond order ICOBI come from our DFT code's own, still provisional projection, and compare only between bonds of the same elements. Bader's charges are left out where their basins are in doubt. Löwdin's depend on the projection, and show only trends.", "added_atoms": [{"atoms": "4 Cl, bonded to 1 H", "height_over_those_Å": 1.04, "Bader_charge_e": -0.43, "Löwdin_charge_e": -0.22, "Cl–H": {"length_Å": 1.331, "ICOHP_eV": -7.4, "ICOBI": 0.79}}, {"atoms": "4 H, bonded to 1 Cl", "height_over_those_Å": -1.04, "Bader_charge_e": 0.42, "Löwdin_charge_e": 0.27, "H–Cl": {"length_Å": 1.331, "ICOHP_eV": -7.4, "ICOBI": 0.79}}], "lowest_and_highest_added_atom_over_the_starting_top_Å": [1.17, 2.33], "mean_distance_to_the_nearest_like_added_atom_Å": {"Cl": 4.62, "H": 4.75}, "broken_back_bonds_in_the_cell": 0, "held_by_hydrogen_bonds_alone": {"HCl": 4}}, "levels_eV": {"about": "The edges are the highest filled and lowest empty levels on the mesh, from the vacuum over the top face. The whole slab's are often states of its untreated back. They are a thin slab's, which may be surface states, and aren't the bulk's ionisation energy or electron affinity.", "edges": {"r²SCAN+rVV10": {"before": {"whole_slab": [-8.36, -1.91]}, "after": {"whole_slab": [-8.5, -2.36]}}, "HSE06": {"before": {"whole_slab": [-9.29, -1.64]}, "after": {"whole_slab": [-9.2, -2.08]}}}, "rise_of_the_vacuum_level_over_the_held_atoms'_potential": {"r²SCAN+rVV10": 0.49, "RPBE": 0.49, "rev-vdW-DF2": 0.46, "HSE06": 0.48}}, "other_structures": {"others_that_r²SCAN+rVV10_relaxed_to_within_0.01_to_0.2_eV_a_cell": 8, "some_with_other_sites_or_bonds (which needn't be the next lowest)": [{"r²SCAN+rVV10_energy_above_this_one_eV_a_cell": 0.05, "added_atoms": "3 H bonded to 1 O; 2 Cl held by hydrogen bonds alone; 1 Cl bonded to 1 H; 1 Cl bonded to 1 Si; 1 H bonded to 1 Cl. Broken bonds of the surface's own: 0."}]}, "structure": {"about": "Relaxed in r²SCAN+rVV10, in Cartesian Å, and without its 80 deepest atoms.", "cell": [[12.878, 0.0, 0.0], [-6.439, 11.153, 0.0], [0.0, 0.0, 29.0]], "added": ["Cl 2.71 7.21 13.62", "Cl -2.02 9.01 13.57", "Cl -1.02 4.02 13.55", "Cl 3.65 2.13 13.47", "H 1.90 7.45 12.59", "H -1.83 4.21 12.51", "H -2.81 9.12 12.50", "H 2.85 2.46 12.47"], "others": ["H 4.09 7.86 12.14", "H 5.02 3.06 12.14", "H -0.64 9.62 12.10", "H 0.31 4.72 12.08", "O 5.53 3.44 11.40", "O 4.58 8.22 11.38", "O -0.10 9.93 11.35", "O 0.79 5.07 11.30", "H 7.85 6.33 11.26", "H 8.81 1.50 11.25", "O 9.76 1.74 11.24", "H 4.74 9.90 11.22", "H 5.70 5.08 11.22", "H -6.01 11.13 11.22", "H 6.65 0.33 11.22", "O 1.06 7.58 11.21", "O 8.80 6.59 11.20", "O 1.38 0.22 11.17", "H 0.81 6.62 11.12", "O 1.99 2.71 11.09", "O -3.58 9.14 11.06", "O 10.25 4.33 11.05", "H 1.60 1.80 11.03", "H -3.93 8.21 11.03", "O 7.02 1.23 11.03", "O 6.05 5.98 11.03", "O 5.08 10.80 11.02", "H 9.89 3.41 11.02", "Si 0.59 8.85 10.34", "Si 6.25 2.45 10.33", "Si 5.31 7.22 10.32", "Si 1.53 4.03 10.29", "Si 10.73 0.84 10.28", "Si -3.15 5.64 10.25", "Si -4.10 10.43 10.24", "O 3.65 0.11 9.82", "O -1.84 6.48 9.81", "O -0.93 1.78 9.77", "O 2.84 4.79 9.73", "O 1.89 9.58 9.72", "O 6.52 8.08 9.69", "O 7.45 3.32 9.69", "O 5.20 2.07 9.15", "O 4.27 6.85 9.12", "O -0.40 8.51 9.11", "O 0.56 3.75 9.02", "O 9.84 0.41 8.99", "O 8.90 5.31 8.90", "O -4.92 10.07 8.89", "Si 4.16 1.00 8.56", "Si -1.40 7.37 8.54", "Si 3.25 5.76 8.51", "Si -0.46 2.63 8.48", "Si 2.31 10.50 8.47", "Si 7.84 4.21 8.40", "Si 6.90 8.97 8.40", "O 1.93 6.47 7.89", "O 2.87 1.70 7.87", "O -2.70 8.04 7.86", "O 7.46 0.08 7.86", "O 5.57 9.66 7.82", "O -1.77 3.30 7.82", "O 6.52 4.90 7.81", "O 4.88 0.10 7.42", "O -0.64 6.50 7.41", "O 0.29 1.71 7.38", "O 3.95 4.93 7.32"]}, "beyond_DFT": {"method": "The RPA is exact exchange and the random-phase approximation's correlation on PBEsol's orbitals, in our DFT code, as single points without spin on the r²SCAN+rVV10 structures, and rSE adds renormalised single excitations. The slabs have one shifted k-point, or 2×2 where that needed a large correction, and 10 Å or more of vacuum, and the response a cutoff of 200 eV, with our DFT code's own corrections for the mesh and that cutoff. A 2×2 mesh moved three such energies by at most 2%, and six with large corrections by 1 to 22% (about 0.02 eV at most). 400 eV moved three on Si(100) by about 1%. These values haven't been checked against measurements.", "k_mesh": "1×1", "reaction": "HCl(g) → HCl(surface, split or whole)", "mean_from_the_starting_surface_eV": {"RPA": -0.12, "RPA+rSE": -0.21}}, "run_times": ["r²SCAN+rVV10 relaxation of the starting surface in our DFT code, with other functionals' single points (147 atoms): 411 s on 16 vCPUs (AMD EPYC).", "r²SCAN+rVV10 relaxations of a gas in our DFT code, with other functionals' single points, 2 runs (2 to 3 atoms): 291 to 800 s each on 8 vCPUs (AMD EPYC).", "relaxations with the treatment undone, on the learned potential PET-MAD-S (1.6): 85 s on 16 vCPUs (AMD EPYC).", "HSE06 single points in our DFT code, from r²SCAN+rVV10's states, 2 runs (147 to 155 atoms): 38 to 59 s each on one H200.", "basin hopping on the learned potentials PET-MAD-XS and PET-MAD-S (1.6), 2 runs (155 atoms): 2,713 to 4,440 s each on 16 vCPUs (Intel Xeon).", "r²SCAN+rVV10 relaxations of a coverage's candidates in our DFT code, with other functionals' single points (155 atoms): 2,378 s on 16 vCPUs (AMD EPYC).", "relaxations with a learned potential, and not DFT (155 atoms): 3 s on one shared H100.", "r²SCAN+rVV10 relaxations of the surfaces that products leave behind, in our DFT code, with other functionals' single points (152 atoms): 952 s on 16 vCPUs (AMD EPYC).", "the RPA on PBEsol's orbitals, in our DFT code, 2 runs (2 to 155 atoms): 12 to 66 s each on one H100.", "the RPA on PBEsol's orbitals, in our DFT code (147 atoms): 59 s on one H200."]}